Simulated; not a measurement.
{"formula": "Sc3Pt2Si3", "space_group": "Cmcm", "property": "electric field gradients and quadrupole couplings", "method": {"name": "r²SCAN", "program": "dft", "known_error": "These runs use's own PAW data, which differ from the ground state's."}, "notes": ["The gradients are for atoms at rest. Vzz is the tensor's principal value of largest size. A coupling is the size of eQVzz/h, for the isotope's tabulated quadrupole moment Q (Stone, IAEA, INDC(NDS)-0833, 2021). A site's number counts its element's sites in the structure's order.", "Spin–orbit coupling is left out, which can move the gradients at and beside Pt. In our tests it moved some heavy elements' by next to nothing, and Bi's in Bi₂Se₃ by over half.", "We haven't compared a gradient at Pt with measurement, so the known error doesn't cover it."], "structure": {"cell": {"a": 4.115, "b": 9.888, "c": 13.443}, "sites": [["Sc", "4c", 0, 0.1404, 0.25], ["Sc", "8f", 0, 0.4167, 0.1132], ["Pt", "8f", 0, 0.2971, 0.6017], ["Si", "4c", 0, 0.8489, 0.25], ["Si", "8f", 0, 0.1117, 0.0358]], "relaxed_in": "r²SCAN", "starting_structure": "a guess, made by putting other elements into another crystal's structure, and relaxing or resizing it with learned potentials"}, "values": {"sites": {"Sc1": {"Vzz_1e21_V_per_m2": -2.01, "asymmetry": 0.67, "isotope": "45Sc", "quadrupole_coupling_size_MHz": 10.7, "highest_NQR_line_MHz": 2.19}, "Sc2": {"Vzz_1e21_V_per_m2": -1.46, "asymmetry": 0.44, "isotope": "45Sc", "quadrupole_coupling_size_MHz": 7.75, "highest_NQR_line_MHz": 1.63}, "Pt": {"Vzz_1e21_V_per_m2": 19.3, "asymmetry": 0.1, "Vzz_axis": "at 83° to its shortest bond (to Si)"}, "Si1": {"Vzz_1e21_V_per_m2": 1.38, "asymmetry": 0.23}, "Si2": {"Vzz_1e21_V_per_m2": 2.52, "asymmetry": 0.65}}}, "ground_state": {"method": "r²SCAN", "program": "dft", "energy_above_hull_meV_per_atom": 13, "magnetic_order": "none"}, "notes_on_the_results": {"notes": ["Among the atoms of Pt, Vzz lies along 2 different directions.", "By Löwdin's projections in the DFT code, Pt's d orbitals hold 8.97 electrons, and dxy + dx²−y² − (dxz + dyz)/2 − dz² is −0.05, with z along the axis of Vzz. These counts move charge from anions to cations, so they compare only between sites with like neighbours, and to about 0.03 electron. A positive imbalance makes Vzz more positive, but uneven p orbitals, which aren't counted, often outweigh it.", "The gradient at Pt is what is left of large parts that cancel.", "At Sc1, Sc2, Si1 and Si2, a coarser mesh of k-points may change the gradient by up to a quarter, or by 0.04 × 10²¹ V/m² where it is small."]}, "run_times": {"this_property": ["r²SCAN single point with electric field gradients (16 atoms, 768 k-points): 2.8 min on 4 vCPUs (Intel Xeon).", "r²SCAN single point with electric field gradients on a coarser k-mesh as a check (16 atoms, 384 k-points): 48 s on 4 vCPUs (Intel Xeon).", "r²SCAN single point (16 atoms, 384 k-points): 21 s on 16 vCPUs (AMD EPYC).", "Together these used 20 vCPU-minutes."]}}